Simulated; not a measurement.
{"formula": "Sr3Ir2Ge3", "space_group": "Cmcm", "property": "Bader charges", "method": {"name": "r²SCAN, with Bader's analysis of the density", "program": "our DFT code", "known_error": "In our tests on over 100 crystals, our DFT code's and VASP's mean charges of an element differed by 0.01 e in the median, and by about 0.3 e at most, in perchlorates, where our DFT code's match a calculation with all the electrons."}, "notes": ["Sites are numbered by element in the order of the structure's list, and are given only where an element's atoms differ by 0.05 e or more.", "A Bader charge is not an oxidation state: in a salt it's usually smaller, and in an alloy it also counts how the atoms share the space.", "Our own script averages the atoms' charges, and gives any maximum of the density on a bond between two like atoms of a non-metal or metalloid to those atoms.", "Electrons between the atoms, as in an electride, count as an atom's unless the density has a maximum there.", "The values leave out spin–orbit coupling."], "values": {"mean_charges_e": {"Sr": 1.34, "Ir": -1.37, "Ge": -0.43}, "charges_of_unlike_sites_e": {"Ge1": -0.94, "Ge2": -0.17}, "mean_basin_volumes_Å3": {"Sr": 19.7, "Ir": 27.9, "Ge": 25.4}}, "structure": {"cell": {"a": 4.402, "b": 11.515, "c": 15.083}, "sites": [["Sr", "4c", 0, 0.1362, 0.25], ["Sr", "8f", 0, 0.4317, 0.1074], ["Ir", "8f", 0, 0.2807, 0.6038], ["Ge", "4c", 0, 0.8307, 0.25], ["Ge", "8f", 0, 0.1627, 0.0408]], "relaxed_in": "r²SCAN", "starting_structure": "a calculated one from the Alexandria database"}, "ground_state": {"method": "r²SCAN", "program": "our DFT code", "energy_above_hull_meV_per_atom": 67, "magnetic_order": "none"}, "run_times": {"this_property": ["Our DFT code, r²SCAN single point with Bader charges (16 atoms, 288 k-points): 22 s on 16 vCPUs (Intel Xeon)."]}}